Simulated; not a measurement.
{"formula": "SrAl2H8", "space_group": "C2/m", "property": "electric field gradients and quadrupole couplings", "method": {"name": "r²SCAN", "program": "dft", "known_error": "In our tests on 74 crystals, 83 quadrupole couplings of various elements lay typically 10% from the measured ones, and within 25% four times in five, though small ones can be far off."}, "notes": ["The gradients are for atoms at rest. Vzz is the tensor's principal value of largest size. A coupling is the size of eQVzz/h, for the isotope's tabulated quadrupole moment Q (Stone, IAEA, INDC(NDS)-0833, 2021). A site's number counts its element's sites in the structure's order.", "Our tests had no ²H.", "The remaining notes are on the crystal's structure and ground state.", "The gap in r²SCAN is typically 20 to 30% too narrow, by our tests."], "caution": "Some of these results are doubtful; see the notes after them.", "structure": {"cell": {"a": 12.306, "b": 4.904, "c": 4.646, "beta": 110.81}, "sites": [["Sr", "2a", 0, 0, 0], ["Al", "4i", 0.3447, 0, 0.3992], ["H", "4i", 0.2062, 0, 0.322], ["H", "4i", 0.4123, 0, 0.7727], ["H", "8j", 0.1124, 0.2302, 0.7259]], "relaxed_in": "r²SCAN", "starting_structure": "a calculated one, made by putting other elements into a structure from the Materials Project or the Crystallography Open Database and relaxing it with the learned potential PET-OMat"}, "values": {"sites": {"Sr": {"Vzz_1e21_V_per_m2": -4.42, "asymmetry": 0.82, "isotope": "87Sr", "quadrupole_coupling_size_MHz": 32.6, "highest_NQR_line_MHz": 5.13}, "Al": {"Vzz_1e21_V_per_m2": 0.68, "asymmetry": 0.35, "Vzz_axis": "towards a neighbouring H", "isotope": "27Al", "quadrupole_coupling_size_MHz": 2.42, "highest_NQR_line_MHz": 0.708}, "H1": {"Vzz_1e21_V_per_m2": 1.17, "asymmetry": 0.0, "isotope": "2H", "quadrupole_coupling_size_MHz": 0.081, "highest_NQR_line_MHz": 0.061}, "H2": {"Vzz_1e21_V_per_m2": 0.84, "asymmetry": 0.26, "isotope": "2H", "quadrupole_coupling_size_MHz": 0.058, "highest_NQR_line_MHz": 0.048}, "H3": {"Vzz_1e21_V_per_m2": 1.14, "asymmetry": 0.02, "isotope": "2H", "quadrupole_coupling_size_MHz": 0.079, "highest_NQR_line_MHz": 0.059}}}, "ground_state": {"method": "r²SCAN", "program": "dft", "energy_above_hull_meV_per_atom": 41, "magnetic_order": "none"}, "notes_on_the_results": {"notes": ["By Löwdin's projections, Al's p orbital along the axis of Vzz holds 0.55 electrons, and the two across it 0.58 each on average. These counts move charge from anions to cations, so they compare only between sites with like neighbours, and to about 0.03 electron. In our tests an imbalance of under 0.2 electron followed the gradient poorly.", "Where the asymmetry is near 1, Vzz's sign and axis say little."]}, "run_times": {"this_property": ["r²SCAN single point with electric field gradients (11 atoms, 336 k-points): 15 s on 4 vCPUs (Intel Xeon).", "r²SCAN single point (11 atoms, 336 k-points): 17 s on 4 vCPUs (Intel Xeon).", "Together these used 2.1 vCPU-minutes."]}}